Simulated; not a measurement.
{"formula": "Y6AgSe4", "space_group": "Cmcm", "property": "band gap", "method": {"name": "HSE06, without phonons or spin–orbit coupling", "program": "dft", "known_error": "In our tests HSE06 closed several narrow gaps, of up to 0.3 eV, and an optical one of 0.75 eV. A zero can also be false where the real crystal has a lower symmetry."}, "notes": ["The calculation keeps the crystal's symmetry, so it could miss a gap that needs orbitals or charges to order, or atoms to pair."], "values": {"band_gap_eV": 0.0}, "structure": {"cell": {"a": 4.023, "b": 13.213, "c": 20.779}, "sites": [["Ag", "4c", 0, 0.1646, 0.25], ["Y", "4a", 0, 0, 0], ["Y", "4c", 0, 0.8337, 0.25], ["Y", "8f", 0, 0.2721, 0.0925], ["Y", "8f", 0, 0.4459, 0.6656], ["Se", "8f", 0, 0.085, 0.6236], ["Se", "8f", 0, 0.3586, 0.5379]], "relaxed_in": "r²SCAN+rVV10", "starting_structure": "a guess, made by putting other elements into another crystal's structure, and relaxing or resizing it with learned potentials"}, "ground_state": {"method": "r²SCAN+rVV10", "program": "dft", "energy_above_hull_meV_per_atom": 0, "band_gap_eV": 0.0, "magnetic_order": "none"}, "run_times": {"this_property": ["HSE06 single point with band energies (22 atoms, 20 k-points, bands at 11 k-points): 70 s on 32 vCPUs (Intel Xeon).", "HSE06 single point (22 atoms, 20 k-points): 53 s on 32 vCPUs (Intel Xeon).", "Together these used 66 vCPU-minutes."]}}